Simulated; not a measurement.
{"formula": "Pt12In3Ga", "space_group": "P4/mmm", "property": "plasma frequency and Fermi velocity", "method": {"name": "r²SCAN", "program": "The DFT code and BoltzTraP2 26.3.1", "known_error": "In our tests on 28 metals, its plasma frequencies missed the measured ones by 13% in the median and were mostly too high, most of all in the magnets Fe and FeSn, at 1.7 and 2.6 times the measured."}, "notes": ["BoltzTraP2 interpolated the bands from 3570 irreducible k-points. The sums over the Fermi surface are at 300 K, without spin–orbit coupling. The plasma frequency is Drude's, unscreened. All electrons are taken to have one mean free path λ, which isn't calculated. Correlations that make electrons heavier are left out."], "structure": {"cell": {"a": 3.99, "c": 15.942}, "sites": [["Pt", "1a", 0, 0, 0], ["Pt", "1b", 0, 0, 0.5], ["Pt", "2g", 0, 0, 0.2543], ["Pt", "4i", 0, 0.5, 0.1269], ["Pt", "4i", 0, 0.5, 0.3818], ["In", "1c", 0.5, 0.5, 0], ["In", "2h", 0.5, 0.5, 0.2536], ["Ga", "1d", 0.5, 0.5, 0.5]], "relaxed_in": "r²SCAN", "starting_structure": "a calculated one from the Alexandria database"}, "values": {"plasma_frequency_eV": 4.15, "rms_fermi_velocity_1e5_m_per_s": 3.7, "resistivity_times_mean_free_path_1e-16_ohm_m2": 11.6, "lowest_plasma_frequency_eV": 3.57, "highest_plasma_frequency_eV": 4.41, "resistivity_times_mean_free_path_along_best_axis_1e-16_ohm_m2": 10.4, "resistivity_times_mean_free_path_along_worst_axis_1e-16_ohm_m2": 15.2}, "ground_state": {"method": "r²SCAN", "program": "dft", "energy_above_hull_meV_per_atom": 8, "magnetic_order": "none"}, "notes_on_the_results": {"notes": ["The plasma frequency is 4.41 eV in the ab plane and 3.57 along c, with a root mean square of 4.15. On their own k-mesh, these sums have 0.76 states per eV and atom at the Fermi level.", "The resistivity times λ is 10.4 × 10⁻¹⁶ Ω m² in the ab plane and 15.2 along c, with a harmonic mean of 11.6."]}, "run_times": {"this_property": ["r²SCAN single point with band energies, 17 runs (16 atoms, 196 k-points): from 15 s (bands at 40 k-points) to 90 s (bands at 654 k-points) on 16 vCPUs, summing to 16 min.", "BoltzTraP2, band interpolation and Boltzmann transport, 5 runs (16 atoms): from 3 s (16 bands, 40 irreducible k-points) to 16 s (16 bands, 1,309 irreducible k-points) on 4 vCPUs (AMD EPYC), summing to 34 s.", "BoltzTraP2, band interpolation and Boltzmann transport (16 atoms, 16 bands, 3,570 irreducible k-points): 76 s on 32 vCPUs (AMD EPYC).", "Together these used 4.9 vCPU-hours."]}}